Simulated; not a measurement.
{"formula": "Li3SmSb2", "space_group": "P-3m1", "property": "point defect", "of": {"defect": "Mg on Sm's site"}, "method": {"name": "r²SCAN supercell at one k-point, searched from several starting structures in PBEsol, corrected for its size, and set against HSE06's band edges", "program": "VASP 6.6.1, with our DFT code for the band edges and the permittivity, and pydefect 0.10.1 for the correction", "known_error": "Twenty-four acceptors' levels were 0.26 eV from measured ones on average, and mostly too deep; formation energies were 0.5 eV off for Schottky and Frenkel pairs, nearly all in halides, and a like calculation of neutral oxygen vacancies was 0.8 eV off; those tests had no host whose gap r²SCAN closes."}, "notes": ["Charges from +1 to −1 were calculated, in a supercell of 54 atoms whose images lie 10.7 Å apart. There, at one mean-value k-point, away from Γ, VASP relaxed eight defect structures with PBEsol, and then, with r²SCAN, the best at each charge that the defect held. A relaxation stops, often at its first step in the second functional, once it is predicted to gain under 4 meV more in the first or 8 meV in the second, and that gain is counted. One that runs out of steps may have up to 50 meV left. The size correction (after Kumagai and Oba) uses a static permittivity of 26 to 29 by axis, from our DFT code's perturbation theory with r²SCAN. That functional gives this crystal next to no gap, so the permittivity is a rough one, from a coarse k-mesh that avoids the points of high symmetry, and with the response to a field in HSE06.", "The remaining notes are on the crystal's structure and ground state.", "Sm is calculated as trivalent, with its 4f electrons held in the core, so their moment and levels are left out. Its PAW file is pslibrary's, regenerated with an added f projector that was set by agreement with VASP.", "The ground state's values with spin–orbit coupling are our DFT code's without it, plus the changes that VASP finds in r²SCAN, since our DFT code can't add it with our PAW files that hold 4f electrons in the core."], "caution": "The crystal's structure or ground state is in some doubt; see the notes after the results.", "values": {"stable_charges": [0, -1], "transition_levels": [{"charges": "0/-1", "above_valence_band_eV": 0.0, "below_conduction_band_eV": 0.07, "kind": "shallow acceptor"}], "formation_energy_with_fermi_level_at_valence_band_top_eV": {"0": 0.66, "-1": 0.67}, "formation_energy_with_fermi_level_in_mid_gap_eV": 0.63, "growth_for_these_energies": {"favours_the_defect": "most", "chemical_potentials_from_elements_at_0_K_eV": {"Mg": -1.08, "Sm": -2.94}, "in_equilibrium_with": ["solid Li₂Sb from the Materials Project", "solid LiMgSb from the Materials Project"]}}, "structure": {"cell": {"a": 4.567, "c": 7.279}, "sites": [["Li", "1a", 0, 0, 0], ["Li", "2d", "1/3", "2/3", 0.1463], ["Sm", "1b", 0, 0, 0.5], ["Sb", "2d", "1/3", "2/3", 0.7526]], "relaxed_in": "r²SCAN", "starting_structure": "a calculated one from the Materials Project"}, "ground_state": {"method": "r²SCAN", "program": "our DFT code", "energy_above_hull_meV_per_atom": 0, "magnetic_order_without_4f_moments": "none"}, "notes_on_the_results": {"notes": ["Aligned by the mean electrostatic potential, HSE06's valence-band top lies 0.13 eV below r²SCAN's, and its conduction-band bottom 0.01 eV below r²SCAN's, whose bands overlap by 0.04 eV with the supercell's settings. Since its bands meet or nearly do, r²SCAN's edges needn't be the same states as HSE06's, so whatever rests on them is rough. Spin–orbit coupling is left out, and may narrow that gap by up to a few tenths of an eV. The 4f electrons of Sm are held in the core, so any band edge, level or trapping that they would bring is left out. Unless it is said below, a deep level stays put while those edges move, so its depth changes by that edge's shift.", "The level (0/−1) is shallow: no deeper state of its hole was found by a search that began in PBEsol, and a hydrogen-like model with a calculated band mass of 0.23 free-electron masses binds it by under 0.01 eV.", "At a charge of −1, it has 6 Sb at 3.18 Å and 8 Li at 3.51 to 3.67 Å, where Sm had 6 Sb at 3.21 Å and 8 Li at 3.64 to 3.68 Å.", "The level (0/−1) lies so near the conduction-band bottom that the charge −1 may not be stable. With so narrow a gap in r²SCAN the bands are far from parabolic, so the band mass is rough, and so is a shallow level's depth. Only the nearest neighbours are listed, so longer bonds may be left out.", "The remaining notes are on the crystal's structure and ground state.", "The ground state's bands, in r²SCAN, touch or overlap only slightly, and that functional can close a real gap."]}, "run_times": {"this_property": ["Our DFT code, r²SCAN single point, 2 runs (6 atoms): 6 s (100 k-points) and 9 s (320 k-points) on 4 vCPUs (Intel Xeon).", "Our DFT code, HSE06 single point (6 atoms, 144 k-points): 17 s on 16 vCPUs (AMD EPYC).", "Our DFT code, r²SCAN single point with band energies (6 atoms, 196 k-points, bands at 4 k-points): 7 s on 4 vCPUs (Intel Xeon).", "Our DFT code, r²SCAN DFPT permittivity and Born charges with their ground state, stopped by an error (6 atoms, 75 k-points): 41 s on 16 vCPUs (Intel Xeon).", "Our DFT code, HSE06 DFPT permittivity and Born charges with their ground state (6 atoms, 75 k-points): 8.2 min on 16 vCPUs (AMD EPYC).", "Our DFT code, r²SCAN DFPT Γ-point phonons with their ground state (6 atoms, 75 k-points): 5.8 min on 4 vCPUs (Intel Xeon).", "pydefect, finite-size charge corrections, 7 runs: 2 to 3 s each on 4 vCPUs (AMD EPYC), summing to 18 s.", "Its runs, timed or not, include those on the perfect crystal, and any on an element, but not those behind its hull of competing phases."]}}